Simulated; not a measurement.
{"formula": "CaLaBiO", "space_group": "P4/nmm", "property": "plasma frequency and Fermi velocity", "method": {"name": "r²SCAN+rVV10", "program": "The DFT code and BoltzTraP2 26.3.1", "known_error": "In our tests on 28 metals, its plasma frequencies missed the measured ones by 13% in the median and were mostly too high, most of all in the magnets Fe and FeSn, at 1.7 and 2.6 times the measured."}, "notes": ["BoltzTraP2 interpolated the bands from 4410 irreducible k-points. The sums over the Fermi surface are at 300 K, without spin–orbit coupling. The plasma frequency is Drude's, unscreened. All electrons are taken to have one mean free path λ, which isn't calculated. Correlations that make electrons heavier are left out."], "caution": "Some of these results are doubtful; see the notes after them.", "values": {"plasma_frequency_eV": 1.22, "rms_fermi_velocity_1e5_m_per_s": 2.79, "resistivity_times_mean_free_path_1e-16_ohm_m2": 99.7, "lowest_plasma_frequency_eV": 0.94, "highest_plasma_frequency_eV": 1.34, "resistivity_times_mean_free_path_along_best_axis_1e-16_ohm_m2": 85.2, "resistivity_times_mean_free_path_along_worst_axis_1e-16_ohm_m2": 151}, "structure": {"origin_choice": 2, "cell": {"a": 4.761, "c": 8.972}, "sites": [["Ca", "2c", 0.25, 0.25, 0.3396], ["La", "2a", 0.75, 0.25, 0], ["Bi", "2c", 0.25, 0.25, 0.702], ["O", "2c", 0.25, 0.25, 0.0822]], "relaxed_in": "r²SCAN+rVV10", "starting_structure": "a calculated one from the Alexandria database"}, "ground_state": {"method": "r²SCAN+rVV10", "program": "dft", "energy_above_hull_meV_per_atom": 92, "magnetic_order": "none"}, "notes_on_the_results": {"notes": ["The plasma frequency is 1.34 eV in the ab plane and 0.94 along c, with a root mean square of 1.22. On their own k-mesh, these sums have 0.19 states per eV and atom at the Fermi level.", "The resistivity times λ is 85.2 × 10⁻¹⁶ Ω m² in the ab plane and 151 along c, with a harmonic mean of 99.7.", "In this method it has few carriers, whose number rests on a slight overlap of the bands, so these figures are only rough.", "The remaining notes are on the crystal's structure and ground state.", "The ground state's bands, in r²SCAN+rVV10, touch or overlap only slightly, and that functional can close a real gap.", "Spin–orbit coupling takes the ground state's density of states at the Fermi level from 0.18 to 0.13 per eV per atom."]}, "run_times": {"this_property": ["r²SCAN+rVV10 single point with band energies (8 atoms, 192 k-points, bands at 50 k-points): 24 s on 4 vCPUs (Intel Xeon).", "r²SCAN+rVV10 single point with band energies, 11 runs (8 atoms, 192 k-points): from 7 s (bands at 108 k-points) to 36 s (bands at 2,205 k-points) on 16 vCPUs, summing to 3.4 min.", "BoltzTraP2, band interpolation and Boltzmann transport, 5 runs (8 atoms, 6 bands): from 2 s (50 irreducible k-points) to 19 s (1,680 irreducible k-points) on 4 vCPUs (Intel Xeon), summing to 31 s.", "BoltzTraP2, band interpolation and Boltzmann transport (8 atoms, 6 bands, 4,410 irreducible k-points): 1.8 min on 32 vCPUs (AMD EPYC).", "Together these used 1.9 vCPU-hours."]}}